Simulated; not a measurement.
{"material": "amorphous W₆₂Zr₂₁N₁₇", "nominal_atomic_percent": {"N": 17.0, "W": 62.0, "Zr": 21.0}, "how_its_cells_were_made": "The learned potential PET-MAD-S 1.6 cooled 6 melts of about 100 atoms (starting temperature 4400 to 4500 K) at 97 to 300 K/ps, with its pressure corrected to DFT's, to 45% of their starting temperature, and then to 300 K in a few ps. VASP, in r²SCAN at one k-point, without spin, then relaxed each glass's atoms and volume at 0 K. Springs keep nitrogen atoms from pairing while a cell is hot, so a real melt might lose that nitrogen as gas. So fast a quench leaves more disorder than a real glass has, and the composition may really crystallise or unmix.", "cell": "Number 3 of 6. One cell's values scatter about the glass's.", "atoms_in_the_cell": {"N": 18, "W": 63, "Zr": 21}, "structure": {"method": "A learned potential's quench, relaxed in r²SCAN by VASP.", "cubic_cell_side_angstrom": 11.786, "positions_angstrom": {"N": [[1.15, 5.51, 11.02], [1.83, 8.94, 4.23], [1.22, 10.94, 11.11], [5.0, 4.41, 6.99], [2.12, 11.65, 5.45], [4.35, 10.78, 3.72], [10.14, 0.78, 0.98], [3.44, 8.69, 11.0], [5.83, 10.33, 0.77], [0.37, 7.97, 8.63], [2.92, 9.43, 1.87], [11.09, 3.27, 1.63], [7.36, 4.74, 5.7], [4.39, 3.72, 9.58], [6.05, 0.81, 4.6], [9.04, 4.35, 8.76], [1.23, 5.84, 2.03], [1.59, 2.07, 0.22]], "W": [[0.4, 7.37, 10.55], [7.03, 3.57, 0.41], [6.32, 10.95, 10.54], [3.46, 2.2, 0.86], [11.57, 9.32, 4.31], [9.61, 8.62, 1.96], [10.29, 1.14, 7.05], [9.63, 7.39, 11.24], [11.75, 9.51, 0.0], [2.15, 0.82, 10.28], [6.55, 8.8, 5.59], [1.22, 5.04, 3.85], [10.51, 9.13, 9.31], [7.19, 8.65, 0.6], [4.48, 0.97, 3.08], [11.13, 7.89, 6.81], [3.2, 3.4, 3.55], [10.41, 6.83, 3.87], [1.46, 4.41, 7.21], [0.52, 2.3, 8.49], [9.58, 2.36, 9.17], [6.5, 1.12, 8.23], [2.32, 1.96, 5.47], [4.87, 1.8, 10.46], [7.66, 1.54, 10.63], [6.29, 10.19, 7.85], [8.52, 6.58, 5.78], [9.03, 6.42, 8.58], [10.99, 10.45, 6.98], [9.14, 2.48, 1.49], [8.72, 11.38, 8.72], [9.54, 1.96, 4.35], [5.86, 6.07, 5.85], [6.08, 6.05, 1.46], [11.69, 2.91, 5.58], [2.91, 6.74, 10.76], [0.02, 0.15, 4.92], [8.65, 9.03, 7.26], [6.64, 7.25, 8.0], [6.11, 0.78, 0.94], [7.25, 7.54, 3.28], [1.92, 9.64, 6.24], [4.78, 4.71, 11.29], [4.94, 8.6, 9.68], [8.73, 6.0, 1.39], [4.56, 5.88, 3.51], [11.15, 5.47, 6.07], [2.03, 6.9, 8.01], [4.38, 5.69, 8.52], [7.85, 8.87, 9.81], [1.55, 7.12, 5.28], [7.23, 1.6, 3.14], [11.45, 11.67, 9.45], [3.03, 5.22, 1.49], [5.34, 3.53, 2.29], [3.39, 5.09, 5.76], [6.79, 6.4, 10.7], [9.0, 4.46, 10.91], [9.04, 9.16, 4.67], [4.14, 8.41, 7.16], [10.46, 4.14, 3.43], [4.14, 11.4, 8.84], [1.63, 0.16, 7.51]], "Zr": [[1.36, 7.92, 2.25], [8.96, 3.72, 6.64], [9.31, 10.93, 11.58], [5.83, 2.93, 5.52], [7.71, 4.53, 3.58], [7.82, 0.0, 5.72], [4.03, 8.67, 4.17], [6.7, 4.05, 8.97], [1.89, 9.56, 9.41], [0.83, 2.1, 2.58], [4.36, 8.11, 1.12], [2.21, 10.92, 3.28], [6.4, 10.45, 3.01], [2.25, 3.78, 10.42], [3.57, 10.73, 0.1], [4.49, 11.55, 5.82], [9.84, 11.45, 2.79], [11.31, 4.88, 9.26], [3.77, 2.62, 7.83], [11.42, 5.23, 0.76], [11.32, 2.09, 11.47]]}}, "density": {"method": "The volume that VASP's r²SCAN gave after the learned potential's quench.", "known_error": "Against 31 measured amorphous metals it was 3% high on average, and its root-mean-square error in a change was 9%.", "g_per_cm3": 13.9}, "resistivity": {"method": "Calculated by the Kubo–Greenwood formula, in r²SCAN without spin, by our plane-wave PAW DFT code, at 500 eV on a shifted 3×3×3 mesh. The formula's delta function is broadened to a half-width of 0.1 eV at 1/e of its height. The conductivity is averaged over the axes. The structure is VASP's relaxed one, with no thermal motion, so the temperature enters only by the Fermi function. Spin–orbit coupling, localisation beyond the cell, and a real sample's impurities, voids and surfaces are left out.", "known_error": "It narrowly missed our bar on 93 measured amorphous metals with under 40% of Mn, Fe and Co. It was about 10% low on average, and the root-mean-square error of the logarithm was 26% (32% among films), against 53% for one constant. By a split made afterwards, the 71 that are based on transition metals give 21% against 28%, with 83% of clearly different pairs in the right order, where our bar is 85%. All ten that measure over 300 µΩ cm came out at 0.4 to 0.7 of that. Only one of the 93 held nitrogen, and none was a boride or phosphide of an early transition metal.", "cautions": ["Some of these results are doubtful; see the notes after them."], "at_300_k_microohm_cm": 186.0, "at_other_broadenings_microohm_cm": {"0.05 eV": 194.0, "0.2 eV": 176.0, "0.4 eV": 165.0}, "notes_on_the_results": {"cautions": ["In this cell, the program found no broadening at which the conductivity is level at 300 K.", "Among the checked alloys that were calculated at 100 to 200 µΩ cm, one constant did as well as this method (22%), so a small difference from another such alloy may not be real."]}}, "density_of_states": {"method": "Our sums over the same levels, in r²SCAN without spin, by our plane-wave PAW DFT code, each broadened by exp(−x²/s²) with s = 0.15 eV, and counting both spins.", "known_error": "It wasn't checked against measurements. A measured Sommerfeld coefficient is larger than the bare one, by the electrons' coupling to vibrations and spins.", "at_the_fermi_level_per_ev_and_atom": 0.59}, "run_times": ["r²SCAN ground state and Kubo–Greenwood sums in our DFT code (102 atoms): 277 s on 16 vCPUs (AMD EPYC)."]}